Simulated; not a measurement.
{"formula": "Cs2UO2Br4", "space_group": "P2_1/c", "property": "lattice thermal conductivity", "of": {"temperature_K": 600}, "method": {"name": "the phonons' Boltzmann equation with three-phonon, four-phonon and isotope scattering, and wave-like tunnelling between branches, on forces from r²SCAN+rVV10", "program": "The DFT code, phono3py 4.13 and FourPhonon 1.3, with our own scripts for the force constants", "known_error": "In our tests near 300 K, some in PBEsol, crystals that were too anharmonic for this method or had imaginary modes came out at 0.3 to 4 times the measured value."}, "notes": ["An element's sites are numbered in the order in which the structure lists them.", "Wavevectors q are in the reciprocal axes of the conventional cell.", "The vibrations are calculated without spin–orbit coupling, which can shift them with such heavy atoms.", "The remaining notes are on the crystal's structure and ground state.", "Where empty 5f levels set the gap, that in r²SCAN+rVV10 can be far narrower than a hybrid functional's, and we haven't tested it against measurement.", "With spin–orbit coupling a gap in r²SCAN+rVV10 is usually too narrow, so it needn't be nearer the real one than the gap without."], "caution": "Some of these results are doubtful; see the notes after them.", "structure": {"cell": {"a": 6.372, "b": 9.68, "c": 9.862, "beta": 104.24}, "sites": [["Cs", "4e", 0.3258, 0.1186, 0.6628], ["U", "2a", 0, 0, 0], ["O", "4e", 0.2134, 0.1002, 0.963], ["Br", "4e", 0.1571, 0.0602, 0.2869], ["Br", "4e", 0.2576, 0.7404, 0.5279]], "relaxed_in": "r²SCAN+rVV10", "starting_structure": "a measured one from the Crystallography Open Database"}, "values": {"conductivity_W_per_m_K": null}, "ground_state": {"method": "r²SCAN+rVV10", "program": "dft", "energy_above_hull_meV_per_atom": 0, "magnetic_order": "none"}, "notes_on_the_results": {"notes": ["The conductivity isn't settled, since the calculation gives its phonons a mean width of 20.2% of their frequencies, counting none as over 100%, which is too wide for the method, whose limit is 8%. That width may be the method's error, since the crystal has stiff bonds, with phonons up to 928 cm⁻¹, and where such bonds swing, as in a molecular ion, this method can overstate four-phonon scattering. Without four-phonon scattering, whose calculated rates are unsure once they are so high, the mean width would be 7.7%. The fitted force constants give no imaginary phonon.", "The solution itself came to 0.27 W/(m K), as a mean over directions. That and the figures below may be far off, and count as no values. In our tests, crystals that were too anharmonic mostly came out at 0.4 to 0.9 times their measured conductivities, but CuI at 4 times. The force constants were fitted to the forces in 78 randomly displaced supercells, with Born charges found by perturbation theory with r²SCAN.", "By direction, the solution came to 0.34 W/(m K) along a, 0.26 along b and 0.24 along c, and its principal values are 0.21, 0.26 and 0.35. The lowest lies 11° from the normal to a and b.", "The heat capacity is 1.23 MJ/(m³ K). In displacements as large as classical thermal motion's, the cubic forces are 28% of the harmonic ones. The strongest bonds set that figure, which says little of a loosely held atom. Over all the modes, most of which carry little heat, the phonons' widths are on average 20.2% of their frequencies, and would be 7.7% without four-phonon scattering. Four-phonon collisions make 30% of the scattering of those that carry the heat.", "Half of the heat is carried by phonons below 17 cm⁻¹, and nine tenths below 60, in a spectrum that reaches 928 and whose widest gap runs from 259 to 830. Half is carried by free paths of over 2.7 nm, in modes that hold 0.80% of the heat capacity. Half is carried by phonons that are faster than 1.1 km/s, and half by those that live longer than 2.0 ps. These medians follow whichever modes still carry the heat, so more scattering can raise them.", "By frequency, in steps of 20 cm⁻¹ from zero, the shares of the heat are 56, 27, 7, 4, 1, 0, 0 and 1%, with 4% above 160. By branch, counted from the lowest at each wavevector, the first 6 carry 23, 23, 24, 4, 2 and 1%, and the other 48 together 22%.", "These are the 8 modes with the largest shares of the heat on this mesh of 441 wavevectors, each with its number of equivalent wavevectors, its frequency, speed and lifetime, and their joint share: branch 3 at q = (0, 1/7, 1/7), ×4, 16 cm⁻¹, 2.3 km/s, 4.1 ps, 2.8%; branch 2 at q = (0, 1/7, 0), ×2, 6 cm⁻¹, 1.3 km/s, 22 ps, 2.7%; branch 3 at q = (0, 0, 1/7), ×2, 12 cm⁻¹, 2.5 km/s, 5.8 ps, 2.6%; branch 3 at q = (1/9, 0, 0), ×2, 12 cm⁻¹, 2.0 km/s, 6.1 ps, 2.4%; branch 2 at q = (0, 0, 1/7), ×2, 6 cm⁻¹, 1.2 km/s, 19 ps, 2.2%; branch 3 at q = (1/9, 1/7, 0), ×4, 16 cm⁻¹, 2.0 km/s, 3.0 ps, 1.7%; branch 3 at q = (1/9, 1/7, −1/7), ×4, 17 cm⁻¹, 2.0 km/s, 3.1 ps, 1.7%; branch 1 at q = (0, 1/7, 0), ×2, 4 cm⁻¹, 0.96 km/s, 24 ps, 1.6%. The modes nearest Γ also stand for the longer waves that the mesh misses, so their shares, and those of the lowest frequencies, depend on the mesh. The four-phonon rates are sampled at random, so the lifetime and share of a mode that is scattered mostly that way can be far off.", "It would be 18% higher without four-phonon scattering, the same with one isotope of each element, and the same by relaxation times, which treat every collision as resisting the flow. Tunnelling between modes gives 74% of it, or 0.20 W/(m K), which is left out of the shares of the heat above. Our own correction for the longest sound waves, which phono3py's mesh samples poorly, gives 4% of the conductivity. In grains of 100 nm, whose walls scatter every phonon, it is 0.27 W/(m K), or 100% as much. That includes 0.20 W/(m K) of tunnelling, which was calculated again with the walls' scattering added to the modes' widths. Of the heat in those grains, tunnelling aside, half is carried below 19 cm⁻¹ and nine tenths below 62, and the lowest three branches carry 69%. With tunnelling, the conductivity within such a grain is 0.34 W/(m K) along a, 0.25 along b and 0.23 along c. Tunnelling isn't calculated again for the mean values without four-phonon scattering and with one isotope of each element, but is held at 0.20 W/(m K).", "By the fitted force constants, the lowest optical mode at Γ is 29 cm⁻¹, with 35% of its kinetic energy on Br (18% on Br2 and 17% on Br1), 31% on U and 30% on Cs; and the lowest mode of the waves that double the cell, at q = (0, 1/2, 0), is 18 cm⁻¹, moving the atoms mostly along a, with 42% of its kinetic energy on Br (23% on Br2 and 19% on Br1), 32% on Cs and 23% on U. Under 40 cm⁻¹ the fit can be off by tens of cm⁻¹, and can hide a weak instability. A mode can be low because its atoms are heavy, so these shares needn't show which atom is held most loosely.", "At 600 K its phonons are strongly damped. Heat then also shifts their frequencies, which is left out, and can change the value by a third or more. The widths and the four-phonon share may be too high, and the conductivity too low, since the crystal has stiff bonds, with phonons up to 928 cm⁻¹, and where such bonds swing, as in a molecular ion, this method can overstate four-phonon scattering.", "A separate calculation of its harmonic spectrum, by frozen waves, found no imaginary mode at its own wavevectors."]}, "run_times": {"this_property": ["Drawing of randomly displaced supercells: 2 s on 4 vCPUs (Intel Xeon).", "r²SCAN+rVV10 single point, 45 runs: from 8 s (54 atoms, 2 k-points) to 46 s (90 atoms, 4 k-points) on 16 vCPUs, summing to 13 min.", "r²SCAN+rVV10 single point, 28 runs: from 22 s (54 atoms, 2 k-points) to 3.4 min (54 atoms, 4 k-points) on 4 vCPUs, summing to 27 min.", "r²SCAN+rVV10 single point, 9 runs (4 k-points): from 3 s (72 atoms) to 3 s (90 atoms) on one H100 GPU, summing to 30 s.", "r²SCAN DFPT permittivity and Born charges with their ground state (18 atoms, 36 k-points, 4×4×4 k-mesh for the field's response in a reduced basis): 3.5 min on 16 vCPUs (AMD EPYC).", "phono3py and FourPhonon, phonon Boltzmann transport with three-phonon scattering and randomly sampled four-phonon processes, after a fit of force constants to given forces (18 atoms, 441 three-phonon q-points): 6.2 min on 16 vCPUs (Intel Xeon).", "Together these used 7.8 vCPU-hours and 30 s of an H100."]}}